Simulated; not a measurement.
{"formula": "W3Ir2N", "space_group": "P4_132", "property": "relaxed structure and formation energy", "method": {"name": "r²SCAN", "program": "our DFT code", "known_error": "On alloys and other crystals with few anions or none in our tests, it missed measured formation enthalpies by 0.05 eV per atom and volumes by 1.5% on average. Its competing phases and elements may have used any of our builds. Put on one zero, their energies agreed within 0.13 meV per atom in nine of ten, but about one magnetic run in fifty ended in another state."}, "notes": ["The values with spin–orbit coupling rest on a further run, with no atom moved. All the others leave it out. In our tests on six compounds, our DFT code and VASP differed by 0.01 eV per atom on average in the coupling's effect on the formation energy.", "The hull is built from a list of measured and predicted phases of these elements, in the same method. Most of those were relaxed by a learned potential and then loosely by DFT, which in a few left the potential's cell as it was.", "In our tests the cohesive energies of 22 transition metals missed by 0.4 eV per atom on average, and a compound carries its elements' errors in proportion.", "The states at the Fermi level are averaged over about 0.1 eV.", "The formation energy is relative to bcc W, fcc Ir and N₂ molecules.", "Our list of phases has no other structure of this formula, so none was compared."], "values": {"formation_energy_eV_per_atom": -0.242, "energy_above_hull_meV_per_atom": 119, "cohesive_energy_eV_per_atom": 7.4, "band_gap_eV": 0.0, "states_at_fermi_level_per_eV_per_atom": 0.72, "unenhanced_sommerfeld_coefficient_mJ_per_K2_per_mol_of_atoms": 1.7, "density_g_per_cm3": 19.82, "volume_Å3_per_atom": 13.27, "magnetic_order": "none", "formation_energy_with_spin_orbit_eV_per_atom": -0.226, "band_gap_with_spin_orbit_eV": 0.0, "states_at_fermi_level_with_spin_orbit_per_eV_per_atom": 0.72, "dimensions_of_bonding": 3, "is_polar": false, "nearest_neighbours_Å": {"W–N": 2.15, "Ir–Ir": 2.59}, "neighbours": {"W": "2 N at 2.15 Å (154° apart), 6 Ir (2 at 2.73, 2 at 2.88 and 2 at 2.90 Å) and 6 W (4 at 2.84 and 2 at 2.94 Å)", "Ir": "3 Ir at 2.59 Å and 9 W (3 at 2.73, 3 at 2.88 and 3 at 2.90 Å)", "N": "6 W at 2.15 Å"}, "lowest_mixture_of_other_formulas": [{"formula": "WIr", "space_group": "Pmma", "share_of_atoms": 0.667, "formation_energy_eV_per_atom": -0.301, "structure_is_from": "the Materials Project"}, {"formula": "WN", "space_group": "Pm-3m", "share_of_atoms": 0.333, "formation_energy_eV_per_atom": -0.481, "structure_is_from": "OQMD"}], "energy_above_that_mixture_meV_per_atom": 119}, "structure": {"cell": {"a": 6.829}, "sites": [["W", "12d", 0.125, 0.1994, 0.4494], ["Ir", "8c", 0.056, 0.056, 0.056], ["N", "4a", 0.375, 0.375, 0.375]], "relaxed_in": "r²SCAN", "before_relaxation": {"source": "a guess, made by putting other elements into a known structure and scaling its cell", "space_group": "P4_132", "cell": {"a": 6.878}, "sites": [["W", "12d", 0.125, 0.2024, 0.4524], ["Ir", "8c", 0.0671, 0.0671, 0.0671], ["N", "4a", 0.375, 0.375, 0.375]]}}, "notes_on_the_results": {"notes": ["DFT reaches this structure both by itself and after a learned potential has taken the relaxation's first steps. No distortion of lower symmetry was looked for, except any that an order of spins or orbitals brings, so the crystal may be unstable against one.", "No lower state came from starting with parallel or opposed spins."]}, "run_times": {"relaxation_and_ground_state": ["The learned potential PET-MAD, first guess at the structure, which DFT may not use (24 atoms): 16 s on 4 vCPUs (Intel Xeon).", "Our DFT code, r²SCAN single point, 8 runs (24 atoms): from 19 s (108 k-points, light settings) to 79 s (5×5×5 k-mesh, spin-polarised, light settings) on 4 vCPUs (Intel Xeon), summing to 5.3 min.", "Our DFT code, r²SCAN single point, 5 runs (spin-polarised, light settings): from 11 s (24 atoms, 5×5×5 k-mesh) to 2.1 min (48 atoms, 54 k-points) on 16 vCPUs (Intel Xeon), summing to 4.5 min.", "Our DFT code, r²SCAN relaxation (24 atoms, 128 k-points, 5 steps): 25 s on 16 vCPUs (Intel Xeon).", "Our DFT code, r²SCAN relaxation (24 atoms, 54 k-points, 5 steps): 50 s on 4 vCPUs (Intel Xeon).", "Our DFT code, r²SCAN single point with band energies (24 atoms, 128 k-points, bands at 48 k-points): 28 s on 16 vCPUs (Intel Xeon).", "Our DFT code, r²SCAN single point with density of states (24 atoms, 54 k-points, 432-point k-mesh for the density of states): 21 s on 16 vCPUs (Intel Xeon).", "Our DFT code, r²SCAN+SOC single point with density of states (24 atoms, 54 k-points, 432-point k-mesh for the density of states): 64 s on 16 vCPUs (Intel Xeon).", "Together these used 2.2 vCPU-hours."]}}